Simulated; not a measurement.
{"material": "amorphous Ge₃₀Se₇₀", "family": "selector and phase-change alloys", "design": {"base": "Se", "second": "Ge", "second_percent": 30, "third": null, "third_percent": 0, "fourth": null, "fourth_percent": 0}, "nominal_atomic_percent": {"Ge": 30.0, "Se": 70.0}, "method": "One cell of this glass, which learned potentials quenched from the melt and DFT then relaxed. One cell's values scatter about the glass's. The melts were cooled under a load, which was chosen to bring six trial glasses near their measured densities. So fast a quench leaves more disorder than a real glass has, and the composition may really crystallise or unmix. VASP then calculated the cells in r²SCAN+rVV10 at one k-point, without spin. A learned potential proposes how the ions follow a strain or a field, and directions in which it slides are pinned. That can leave one cell's modulus a fifth too high. The moduli are Voigt's averages, an upper bound. Neighbours are counted within 0.4 Å of the sum of their covalent radii but not across four-membered rings, and their means are over the atoms. The mean bond length averages each kind of bond's median. The formation energy is from the elements' crystals and molecules, with no correction. The electrons' responses are plain r²SCAN's. The spectrum is of independent electrons on a finer mesh, with the empty bands raised by HSE06's shift. Tauc's line is fitted where α is 100,000 to 400,000 per cm. The index is at 1550 nm, from that spectrum alone. The index leaves out the defects' absorption, below the Tauc gap or under 0.25 eV in r²SCAN. A nearly gapless cell's index can be a fifth from the others'.", "check_against_measurements": {"summary": "Against measurements on chalcogenide films and glasses, this method's mean error, and its root-mean-square error in a change, were: density 3% low and 4% (32 cases, and 1 with no value); Young's modulus 14% low and 20% (32 cases); index 7% high and 11% (18 cases); dielectric constant κ 4% high and 24% (8 cases, and 2 with no value); Tauc gap 22% low and 29% (27 cases). Over amorphous materials of all sorts, they were 1% high and 2% for 50 bond lengths, and 1% high and 13% for 53 coordination numbers. Between like materials the Tauc gap did no better than predicting no change. There were too few cases to judge dielectric constant κ. No formation energy or thermal conductivity was compared.", "properties": {"density": {"bar": "met", "least_change_taken_as_resolved": "10%"}, "Young's modulus": {"bar": "missed, with an error in a change of 20%, against a bar of 13% and 44% for predicting no change", "least_change_taken_as_resolved": "22%"}, "refractive index": {"bar": "missed, with an error in a change of 11%, against a bar of 3.5% and 22% for predicting no change", "least_change_taken_as_resolved": "13%"}, "mean bond length": {"bar": "missed, with an error in a change of 2.7% among films, against a bar of 2% and 22% for predicting no change", "least_change_taken_as_resolved": "4%"}, "mean coordination number": {"bar": "missed, with an error in a change of 13% (15% among films), against a bar of 10% and 69% for predicting no change", "least_change_taken_as_resolved": "17%"}}, "failed": {"Tauc gap, between like materials": "an error in a change of 29%, against a bar of 9% and 24% for predicting no change"}}, "atoms_in_the_cell": {"Ge": 30, "Se": 70}, "density_g_per_cm3": 4.026, "youngs_modulus_gpa": 16.336, "mean_coordination": 2.62, "mean_bond_length_angstrom": 2.378, "formation_energy_ev_per_atom": -0.188, "static_dielectric_constant": 7.785, "refractive_index": 2.408, "tauc_gap_ev": 1.288, "bulk_modulus_gpa": 11.889, "shear_modulus_gpa": 6.426, "electronic_dielectric_constant": 5.684, "hse06_gap_between_levels_at_gamma_ev": 1.858, "failures": [], "structure_from_the_learned_potential": {"cubic_cell_side_angstrom": 14.696, "positions_angstrom": {"Ge": [[2.216, 3.47, 2.465], [12.562, 0.903, 13.071], [3.105, 9.092, 0.603], [11.435, 2.399, 1.754], [5.119, 0.366, 13.508], [3.638, 0.575, 4.872], [3.918, 11.823, 14.559], [6.21, 12.857, 5.921], [7.909, 1.814, 0.393], [10.394, 3.206, 5.496], [6.299, 9.334, 13.639], [9.091, 8.686, 11.168], [4.967, 4.61, 8.561], [2.982, 4.786, 5.634], [6.075, 6.941, 11.02], [6.206, 5.917, 5.067], [6.17, 3.392, 12.12], [0.404, 6.454, 11.854], [9.675, 12.656, 5.082], [12.755, 9.457, 11.205], [12.039, 3.107, 8.5], [0.95, 13.787, 9.637], [12.789, 12.478, 11.454], [1.964, 5.734, 0.344], [12.976, 11.946, 3.958], [13.491, 3.846, 11.57], [10.937, 9.388, 5.369], [8.605, 4.415, 2.752], [3.953, 13.637, 9.163], [8.729, 10.739, 7.973]], "Se": [[4.929, 3.964, 4.432], [6.923, 3.816, 1.214], [6.362, 0.074, 0.807], [6.468, 14.396, 11.608], [1.675, 0.6, 6.189], [0.559, 3.854, 0.775], [12.572, 10.612, 1.984], [8.022, 6.532, 3.687], [0.378, 13.03, 11.815], [0.233, 4.934, 10.019], [7.757, 13.883, 4.455], [6.172, 2.939, 9.769], [12.478, 5.208, 7.411], [2.638, 10.285, 13.307], [13.39, 5.558, 13.228], [10.388, 5.435, 6.353], [5.228, 7.966, 0.595], [9.878, 12.721, 7.454], [11.486, 7.501, 4.021], [8.615, 8.732, 13.52], [6.516, 10.737, 6.931], [5.838, 14.515, 7.699], [3.324, 10.993, 2.017], [3.33, 1.312, 2.615], [8.139, 2.136, 12.704], [13.61, 1.145, 1.624], [4.201, 12.93, 4.677], [4.782, 7.752, 4.625], [3.809, 5.038, 1.637], [8.087, 7.039, 9.783], [0.441, 12.887, 3.589], [13.225, 8.55, 2.816], [11.247, 7.685, 10.948], [0.155, 0.365, 4.437], [2.638, 0.763, 9.894], [5.247, 12.548, 10.798], [2.91, 3.729, 7.731], [11.517, 13.818, 4.182], [8.683, 10.89, 10.359], [2.272, 12.148, 8.45], [5.28, 9.079, 11.532], [0.322, 8.712, 11.128], [14.161, 2.072, 8.121], [12.915, 10.587, 5.896], [9.65, 0.774, 1.618], [6.4, 5.594, 12.942], [1.276, 7.8, 1.316], [6.283, 11.615, 14.266], [3.185, 7.096, 6.199], [2.574, 6.071, 12.781], [9.349, 10.564, 4.069], [10.67, 4.746, 1.717], [14.552, 1.803, 12.117], [12.199, 2.561, 4.188], [11.299, 14.306, 11.51], [13.748, 14.449, 8.323], [8.336, 2.801, 4.456], [11.388, 2.743, 13.898], [11.306, 3.447, 10.715], [3.093, 13.939, 13.929], [12.635, 11.142, 9.505], [13.063, 14.118, 0.177], [10.294, 1.889, 7.478], [1.068, 4.194, 4.428], [4.149, 6.418, 9.775], [4.263, 2.551, 13.234], [5.39, 1.668, 6.16], [9.831, 8.708, 7.36], [6.866, 5.283, 7.246], [12.268, 10.828, 13.08]]}}, "structure_relaxed_by_dft": {"cubic_cell_side_angstrom": 14.703, "positions_angstrom": {"Ge": [[2.201, 3.428, 2.454], [12.584, 0.935, 13.078], [2.972, 9.094, 0.49], [11.427, 2.406, 1.739], [5.133, 0.386, 13.495], [3.7, 0.516, 4.861], [3.851, 11.847, 14.516], [6.278, 12.847, 5.952], [7.916, 1.803, 0.377], [10.392, 3.235, 5.471], [6.179, 9.327, 13.603], [9.048, 8.715, 11.168], [4.997, 4.578, 8.528], [2.993, 4.695, 5.625], [6.075, 6.945, 10.991], [6.181, 5.896, 5.042], [6.184, 3.411, 12.115], [0.446, 6.443, 11.806], [9.765, 12.674, 5.165], [12.746, 9.454, 11.255], [12.032, 3.161, 8.473], [0.876, 13.864, 9.682], [12.755, 12.5, 11.504], [1.929, 5.687, 0.276], [13.038, 11.989, 3.982], [13.515, 3.846, 11.527], [11.071, 9.423, 5.503], [8.595, 4.416, 2.733], [3.899, 13.63, 9.211], [8.798, 10.779, 8.045]], "Se": [[4.926, 3.942, 4.394], [6.902, 3.789, 1.207], [6.378, 0.054, 0.78], [6.468, 14.395, 11.599], [1.763, 0.494, 6.219], [0.553, 3.785, 0.736], [12.637, 10.603, 2.063], [7.959, 6.539, 3.633], [0.335, 13.066, 11.856], [0.269, 4.911, 9.974], [7.854, 13.916, 4.55], [6.195, 2.926, 9.773], [12.446, 5.253, 7.362], [2.575, 10.35, 13.208], [13.449, 5.555, 13.204], [10.333, 5.459, 6.343], [5.09, 7.956, 0.535], [9.942, 12.768, 7.543], [11.588, 7.531, 4.157], [8.479, 8.673, 13.502], [6.591, 10.735, 6.98], [5.848, 14.492, 7.733], [3.16, 10.985, 1.938], [3.377, 1.289, 2.606], [8.12, 2.098, 12.672], [13.572, 1.124, 1.702], [4.312, 12.885, 4.629], [4.744, 7.731, 4.665], [3.742, 5.082, 1.665], [8.038, 7.151, 9.683], [0.469, 12.944, 3.538], [13.355, 8.604, 3.013], [11.206, 7.687, 11.09], [0.204, 0.375, 4.5], [2.626, 0.777, 9.954], [5.218, 12.536, 10.82], [2.944, 3.656, 7.734], [11.576, 13.865, 4.231], [8.694, 10.945, 10.429], [2.179, 12.179, 8.518], [5.198, 9.067, 11.482], [0.302, 8.695, 11.067], [14.147, 2.121, 8.008], [13.016, 10.688, 5.973], [9.653, 0.768, 1.597], [6.546, 5.607, 12.897], [1.094, 7.789, 1.065], [6.218, 11.604, 14.245], [3.163, 7.0, 6.219], [2.613, 6.017, 12.736], [9.444, 10.557, 4.204], [10.671, 4.783, 1.737], [14.568, 1.8, 12.061], [12.207, 2.589, 4.176], [11.264, 14.323, 11.57], [13.722, 14.527, 8.299], [8.334, 2.799, 4.43], [11.425, 2.787, 13.916], [11.318, 3.469, 10.7], [3.088, 13.988, 13.885], [12.621, 11.149, 9.56], [13.117, 14.154, 0.166], [10.295, 1.926, 7.469], [1.058, 4.083, 4.443], [4.159, 6.364, 9.762], [4.297, 2.599, 13.288], [5.434, 1.606, 6.176], [9.986, 8.773, 7.516], [6.894, 5.23, 7.205], [12.297, 10.833, 13.136]]}}, "run_times": ["melt and quench on a learned NEP in LAMMPS, and an anneal on PET-MAD-S 1.6, 6 runs (100 atoms): 702 to 845 s each on 4 vCPUs (AMD EPYC, Intel Xeon).", "r²SCAN+rVV10 relaxation in VASP, 6 runs (100 atoms): 324 to 1,566 s each on 16 vCPUs (AMD EPYC, Intel Xeon).", "r²SCAN response to a field in VASP, 4 runs (100 atoms): 1,149 to 2,587 s each on 16 vCPUs (AMD EPYC, Intel Xeon).", "r²SCAN+rVV10 force constants in VASP, 4 runs (100 atoms): 496 to 670 s each on 16 vCPUs (AMD EPYC).", "r²SCAN+rVV10 elastic constants in VASP, 6 runs (100 atoms): 757 to 1,183 s each on 16 vCPUs (AMD EPYC, Intel Xeon).", "HSE06 levels in VASP, 4 runs (100 atoms): 161 to 279 s each on 16 vCPUs (AMD EPYC, Intel Xeon).", "r²SCAN optical spectrum in VASP, 4 runs (100 atoms): 405 to 673 s each on 16 vCPUs (AMD EPYC, Intel Xeon)."]}